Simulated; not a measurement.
{"formula": "BaAl2", "space_group": "Imma", "property": "relaxed structure and formation energy", "method": {"name": "r²SCAN", "program": "dft", "known_error": "On alloys and other crystals with few anions or none in our tests, it missed measured formation enthalpies by 0.05 eV per atom and volumes by 1.5% on average. Its competing phases and elements may have used any of our builds. Put on one zero, their energies agreed within 0.13 meV per atom in nine of ten, but about one magnetic run in fifty ended in another state."}, "notes": ["A learned potential took the relaxation's first steps, and DFT finished it. No distortion of lower symmetry was looked for, except any that an order of spins or orbitals brings, so the crystal may be unstable against one.", "The hull is built from a list of measured and predicted phases of these elements, in the same method. Most of those were relaxed by a learned potential and then loosely by DFT, which in a few left the potential's cell as it was.", "The states at the Fermi level are averaged over about 0.1 eV.", "The formation energy is relative to bcc Ba and fcc Al."], "structure": {"cell": {"a": 4.961, "b": 8.424, "c": 7.815}, "sites": [["Ba", "4e", 0, 0.25, 0.0658], ["Al", "8h", 0, 0.0792, 0.6583]], "relaxed_in": "r²SCAN", "before_relaxation": {"source": "a calculated one from the Alexandria database", "space_group": "Imma", "cell": {"a": 4.976, "b": 8.393, "c": 7.894}, "sites": [["Ba", "4e", 0, 0.25, 0.0622], ["Al", "8h", 0, 0.0772, 0.6592]]}}, "values": {"formation_energy_eV_per_atom": -0.288, "energy_above_hull_meV_per_atom": 8, "cohesive_energy_eV_per_atom": 3.36, "band_gap_eV": 0.0, "states_at_fermi_level_per_eV_per_atom": 0.11, "unenhanced_sommerfeld_coefficient_mJ_per_K2_per_mol_of_atoms": 0.26, "density_g_per_cm3": 3.89, "volume_Å3_per_atom": 27.22, "magnetic_order": "none", "dimensions_of_bonding": 3, "is_polar": false, "nearest_neighbours_Å": {"Al–Al": 2.81, "Ba–Al": 3.36}, "neighbours": {"Ba": "12 Al at 3.36 to 3.79 Å and 2 Ba at 3.80 Å", "Al": "4 Al (1 at 2.81, 2 at 2.86 and 1 at 2.88 Å) and 6 Ba at 3.36 to 3.79 Å"}, "lowest_mixture_of_other_formulas": [{"formula": "Ba21Al40", "space_group": "P31m", "share_of_atoms": 0.924, "formation_energy_eV_per_atom": -0.298, "structure_is_from": "the Materials Project"}, {"formula": "BaAl4", "space_group": "I4/mmm", "share_of_atoms": 0.076, "formation_energy_eV_per_atom": -0.28, "structure_is_from": "the Materials Project"}], "energy_above_that_mixture_meV_per_atom": 8}, "notes_on_the_results": {"notes": ["Another structure of this formula, one built by analogy with a form of SrAl₂, in space group P4/nmm, lies 3 meV per atom below the crystal, which counts as a tie, and its volume is about 8% larger.", "The relaxed crystal is itself among the listed phases, one built by analogy with a form of SrAl₂.", "No moments survive from a start with parallel spins.", "Its electrons could fill whole bands, but these overlap the next by at least 0.72 eV."]}, "run_times": {"relaxation_and_ground_state": ["The learned potential PET-MAD, first guess at the structure, which DFT may not use (6 atoms): 15 s on 4 vCPUs (AMD EPYC).", "r²SCAN single point, 4 runs (6 atoms): from 6 s (180 k-points, light settings) to 10 s (180 k-points, spin-polarised, light settings) on 4 vCPUs (AMD EPYC), summing to 33 s.", "r²SCAN relaxation (6 atoms, 256 k-points, 6 steps): 13 s on 4 vCPUs (AMD EPYC).", "r²SCAN single point with band energies, 2 runs (6 atoms, 288 k-points): 6 s (bands at 224 k-points) and 12 s (bands at 700 k-points) on 16 vCPUs (AMD EPYC).", "r²SCAN single point with band energies, 2 runs (6 atoms, 288 k-points): 8 s (bands at 26 k-points) and 10 s (bands at 30 k-points) on 4 vCPUs (AMD EPYC).", "Together these used 10 vCPU-minutes."]}}